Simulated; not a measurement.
{"formula": "SrAcGaS4", "space_group": "P2_1/m", "property": "relaxed structure and formation energy", "method": {"name": "r²SCAN+rVV10", "program": "dft", "known_error": "On compounds with a large volume per atom in our tests, it missed measured formation enthalpies by 0.06 eV per atom and volumes by 1.7% on average."}, "notes": ["A learned potential took the relaxation's first steps, and DFT finished it. No distortion of lower symmetry was looked for, except any that an order of spins or orbitals brings, so the crystal may be unstable against one.", "The values with spin–orbit coupling rest on a further run, with no atom moved. All the others leave it out.", "The hull is built from a list of measured and predicted phases of these elements, in the same method. Most of those were relaxed by a learned potential and then loosely by DFT, which in a few left the potential's cell as it was.", "A label such as S1 counts that element's sites, in the structure's order.", "Our list of phases has no other structure of this formula, so none was compared.", "Actinium has no stable isotope, so this crystal is radioactive.", "The gap in r²SCAN+rVV10 is typically 20 to 30% too narrow, by our tests."], "values": {"formation_energy_eV_per_atom": -1.936, "energy_above_hull_meV_per_atom": 38, "cohesive_energy_eV_per_atom": 4.95, "band_gap_eV": 2.18, "gap_is_direct": false, "least_direct_gap_eV": 2.43, "density_g_per_cm3": 4.83, "volume_Å3_per_atom": 25.15, "magnetic_order": "none", "formation_energy_with_spin_orbit_eV_per_atom": -1.934, "band_gap_with_spin_orbit_eV": 2.18, "least_direct_gap_with_spin_orbit_eV": 2.43, "dimensions_of_bonding": 3, "is_polar": false, "nearest_neighbours_Å": {"Ga–S": 2.24, "Ac–S": 2.96, "Sr–S": 2.97}, "neighbours": {"Sr": "8 S at 2.97 to 3.48 Å", "Ga": "4 S (1 at 2.24, 2 at 2.25 and 1 at 2.29 Å) [GaS₄ tetrahedron, angles 99 to 115°]", "Ac": "8 S (6 at 2.96 to 3.08 and 2 at 3.52 Å) and 2 Ga at 3.51 and 3.60 Å [1 more S at 4.04 Å]", "S1": "1 Ga at 2.29 Å, 3 Ac (1 at 3.02 and 2 at 3.52 Å) and 1 Sr at 3.07 Å", "S2": "1 Ga at 2.24 Å, 1 Ac at 2.96 Å and 3 Sr (1 at 2.97 and 2 at 3.48 Å)", "S3": "1 Ga at 2.25 Å, 2 Ac at 3.03 and 3.08 Å and 2 Sr at 3.09 and 3.14 Å"}, "shortest_distances_of_other_pairs_Å": {"Sr–Ga": 3.73}, "lowest_mixture_of_other_formulas": [{"formula": "SrAc2S4", "space_group": "I-42d", "share_of_atoms": 0.5, "formation_energy_eV_per_atom": -2.562, "structure_is_by_analogy": true}, {"formula": "SrGa2S4", "space_group": "Fddd", "share_of_atoms": 0.5, "formation_energy_eV_per_atom": -1.386, "structure_is_from": "the Materials Project"}], "energy_above_that_mixture_meV_per_atom": 38}, "structure": {"cell": {"a": 6.719, "b": 6.655, "c": 8.271, "beta": 107.8}, "sites": [["Sr", "2e", 0.2349, 0.25, 0.4333], ["Ga", "2e", 0.7264, 0.25, 0.7973], ["Ac", "2e", 0.2743, 0.25, 0.9446], ["S", "2e", 0.9057, 0.25, 0.0812], ["S", "2e", 0.925, 0.25, 0.623], ["S", "4f", 0.5017, 0.0076, 0.2569]], "relaxed_in": "r²SCAN+rVV10", "before_relaxation": {"source": "a calculated one from the Alexandria database", "space_group": "P2_1/m", "cell": {"a": 6.791, "b": 6.736, "c": 8.33, "beta": 107.43}, "sites": [["Sr", "2e", 0.2378, 0.25, 0.4341], ["Ga", "2e", 0.7305, 0.25, 0.8011], ["Ac", "2e", 0.2735, 0.25, 0.9442], ["S", "2e", 0.9119, 0.25, 0.083], ["S", "2e", 0.9293, 0.25, 0.6257], ["S", "4f", 0.4983, 0.0066, 0.2529]]}}, "notes_on_the_results": {"notes": ["Through its 8 S, Sr shares faces with 2 Ac, edges with 4 Sr, 3 Ga and 2 Ac, and corners with 2 Sr, 2 Ga and 4 Ac. Through its 4 S, Ga shares edges with 3 Sr and 4 Ac, and corners with 2 Sr. Through its 8 S, Ac shares faces with 2 Sr, edges with 2 Sr, 4 Ga and 4 Ac, and corners with 4 Sr and 2 Ac.", "The formation energy is relative to fcc Sr (ferromagnetic in r²SCAN+rVV10, unlike the real metal; the moments lower that metal by about 8 meV per Sr atom), α-Ga, fcc Ac and orthorhombic S₈.", "No moments survive from a start with parallel spins.", "The band gap is indirect, from Γ to the zone-boundary point k = (0.5, 0, 0). The least direct gap lies at the zone-boundary point k = (0.5, 0, 0). Here k is in the reciprocal axes of the conventional cell."]}, "run_times": {"relaxation_and_ground_state": ["The learned potential PET-MAD, first guess at the structure, which DFT may not use (14 atoms): 16 s on 4 vCPUs (Intel Xeon).", "r²SCAN+rVV10 single point, 2 runs (14 atoms): 34 s (3×3×3 k-mesh) and 89 s (24 k-points, spin-polarised) on 4 vCPUs (Intel Xeon).", "r²SCAN+rVV10 single point (14 atoms, 120 k-points): 19 s on 16 vCPUs (Intel Xeon).", "r²SCAN+rVV10 relaxation (14 atoms, 24 k-points, 6 steps): 52 s on 16 vCPUs (Intel Xeon).", "r²SCAN+rVV10 single point with band energies (14 atoms, 24 k-points, bands at 76 k-points): 26 s on 16 vCPUs (Intel Xeon).", "r²SCAN+rVV10 single point with band energies (14 atoms, 24 k-points, bands at 20 k-points): 50 s on 4 vCPUs (Intel Xeon).", "r²SCAN+rVV10+SOC single point with band energies (14 atoms, 3×3×3 k-mesh, bands at 14 k-points): 86 s on 16 vCPUs (Intel Xeon).", "Together these used 61 vCPU-minutes."]}}